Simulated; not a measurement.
{"formula": "Sc3PdSi3", "space_group": "C2/m", "property": "electric field gradients and quadrupole couplings", "method": {"name": "r²SCAN", "program": "our DFT code", "known_error": "In our tests on 74 crystals, 83 quadrupole couplings of various elements lay typically 10% from the measured ones, and within 25% four times in five, though small ones can be far off."}, "notes": ["The gradients are for atoms at rest. Vzz is the tensor's principal value of largest size. A coupling is the size of eQVzz/h, for the isotope's tabulated quadrupole moment Q (Stone, IAEA, INDC(NDS)-0833, 2021). A site's number counts its element's sites in the structure's order.", "The gradient at Pd is what is left of large parts that cancel. In our repeats of gradients over 0.3 × 10²¹ V/m² that passed our other checks, our DFT code's and VASP's sizes differed by over a quarter at 3 of 36 sites of Pd and 12 of 55 of Pt."], "caution": "Some of these results are doubtful; see the notes after them.", "structure": {"cell": {"a": 10.027, "b": 4.035, "c": 12.905, "beta": 109.95}, "sites": [["Sc", "4i", 0.021, 0, 0.375], ["Sc", "4i", 0.1032, 0, 0.9228], ["Sc", "4i", 0.2379, 0, 0.2241], ["Pd", "4i", 0.2601, 0, 0.597], ["Si", "4i", 0.3778, 0, 0.4513], ["Si", "4i", 0.3843, 0, 0.925], ["Si", "4i", 0.4708, 0, 0.7697]], "relaxed_in": "r²SCAN", "starting_structure": "a calculated one from the Alexandria database"}, "values": {"sites": {"Sc1": {"Vzz_1e21_V_per_m2": 1.36, "asymmetry": 0.28, "Vzz_axis": "towards a neighbouring Pd", "isotope": "45Sc", "quadrupole_coupling_size_MHz": 7.22, "highest_NQR_line_MHz": 1.54}, "Sc2": {"Vzz_1e21_V_per_m2": -1.07, "asymmetry": 0.68, "Vzz_axis": "at 48° to its shortest bond (to Si)", "isotope": "45Sc", "quadrupole_coupling_size_MHz": 5.67, "highest_NQR_line_MHz": 1.16}, "Sc3": {"Vzz_1e21_V_per_m2": -1.6, "asymmetry": 0.25, "Vzz_axis": "at 47° to its shortest bond (to Si)", "isotope": "45Sc", "quadrupole_coupling_size_MHz": 8.49, "highest_NQR_line_MHz": 1.81}, "Pd": {"Vzz_1e21_V_per_m2": 4.78, "asymmetry": 0.46, "isotope": "105Pd", "quadrupole_coupling_size_MHz": 76.3, "highest_NQR_line_MHz": 22.0}, "Si1": {"Vzz_1e21_V_per_m2": -1.59, "asymmetry": 0.93}, "Si2": {"Vzz_1e21_V_per_m2": -1.95, "asymmetry": 0.11}, "Si3": {"Vzz_1e21_V_per_m2": 2.35, "asymmetry": 0.61}}}, "ground_state": {"method": "r²SCAN", "program": "our DFT code", "energy_above_hull_meV_per_atom": 14, "magnetic_order": "none"}, "notes_on_the_results": {"notes": ["At Pd, Si1, Si2 and Si3, a coarser mesh of k-points may change the gradient by up to a quarter, or by 0.04 × 10²¹ V/m² where it is small.", "Where the asymmetry is near 1, Vzz's sign and axis say little.", "The remaining notes are on the crystal's structure and ground state.", "The crystal lies 14 meV per atom above another structure of this formula, one built by analogy with a form of Sc₃PtSi₃, in space group Pnma."]}, "run_times": {"this_property": ["Our DFT code, r²SCAN single point with electric field gradients, 2 runs (14 atoms): 14 s (441 k-points) and 18 s (800 k-points) on 16 vCPUs (AMD EPYC)."]}}